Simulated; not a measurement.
{"formula": "Mg2TiGa", "space_group": "P4/mmm", "property": "Bader charges", "method": {"name": "r²SCAN, with Bader's analysis of the density", "program": "our DFT code", "known_error": "In our tests on over 100 crystals, our DFT code's and VASP's mean charges of an element differed by 0.01 e in the median, and by about 0.3 e at most, in perchlorates, where our DFT code's match a calculation with all the electrons."}, "notes": ["A Bader charge is not an oxidation state: in a salt it's usually smaller, and in an alloy it also counts how the atoms share the space.", "Our own script averages the atoms' charges, and gives any maximum of the density on a bond between two like atoms of a non-metal or metalloid to those atoms.", "Electrons between the atoms, as in an electride, count as an atom's unless the density has a maximum there.", "The remaining notes are on the crystal's structure and ground state.", "r²SCAN can give a metal moments that are too large, or that the real one lacks, and can choose the wrong order."], "caution": "Some of these results are doubtful; see the notes after them.", "values": {"mean_charges_e": {"Mg": null, "Ti": null, "Ga": -2.39}, "mean_basin_volumes_Å3": {"Mg": 6.7, "Ti": 21.1, "Ga": 33.8}, "electrons_outside_the_atoms_per_formula_unit": null}, "structure": {"cell": {"a": 4.105, "c": 4.27}, "sites": [["Mg", "2e", 0, 0.5, 0.5], ["Ti", "1a", 0, 0, 0], ["Ga", "1c", 0.5, 0.5, 0]], "relaxed_in": "r²SCAN", "starting_structure": "a calculated one from the Alexandria database"}, "ground_state": {"method": "r²SCAN", "program": "our DFT code", "energy_above_hull_meV_per_atom": 85, "magnetic_order": "antiferromagnetic"}, "notes_on_the_results": {"notes": ["The density has maxima away from the nuclei, whose 0.49 electrons per formula unit belong to no atom.", "Some are so faint that a small change of the density could remove them. Mg has +1.44 e with them and about +1.28 without and Ti has −0.01 e with them and about −0.18 without, so these charges are not settled.", "The basins leave out 5% of the cell, where the density is under 0.001 electrons per bohr³ or belongs to no atom."]}, "run_times": {"this_property": ["Our DFT code, r²SCAN single point with Bader charges (8 atoms, 576 k-points, spin-polarised): 47 s on 4 vCPUs (AMD EPYC)."]}}